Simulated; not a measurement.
{"formula": "LaScCo4B4", "space_group": "P4/mmm", "property": "electric field gradients and quadrupole couplings", "method": {"name": "r²SCAN", "program": "dft", "known_error": "In our tests on 74 crystals, 83 quadrupole couplings of various elements lay typically 10% from the measured ones, and within 25% four times in five, though small ones can be far off."}, "notes": ["The gradients are for atoms at rest. Vzz is the tensor's principal value of largest size. A coupling is the size of eQVzz/h, for the isotope's tabulated quadrupole moment Q (Stone, IAEA, INDC(NDS)-0833, 2021). A site's number counts its element's sites in the structure's order.", "The remaining notes are on the crystal's structure and ground state.", "r²SCAN puts the magnetic metals Cr, Fe and Co too low in energy beside many of their compounds, so one that has been made can seem unstable, most of all where that element is among its competing phases."], "caution": "Some of these results are doubtful; see the notes after them.", "values": {"sites": {"La": {"Vzz_1e21_V_per_m2": -25.7, "asymmetry": 0.0, "isotope": "139La", "quadrupole_coupling_size_MHz": 128, "highest_NQR_line_MHz": 27.4}, "Sc": {"Vzz_1e21_V_per_m2": -4.71, "asymmetry": 0.0, "isotope": "45Sc", "quadrupole_coupling_size_MHz": 25.1, "highest_NQR_line_MHz": 5.37}, "Co": {"Vzz_1e21_V_per_m2": 2.46, "asymmetry": 0.56, "isotope": "59Co", "quadrupole_coupling_size_MHz": 25.0, "highest_NQR_line_MHz": 5.19}, "B1": {"Vzz_1e21_V_per_m2": 0.25, "asymmetry": 0.0, "Vzz_axis": "along c (towards a neighbouring B)", "isotope": "11B", "quadrupole_coupling_size_MHz": 0.245, "highest_NQR_line_MHz": 0.122}, "B2": {"Vzz_1e21_V_per_m2": 0.88, "asymmetry": 0.0, "Vzz_axis": "along c", "isotope": "11B", "quadrupole_coupling_size_MHz": 0.861, "highest_NQR_line_MHz": 0.431}}}, "structure": {"cell": {"a": 3.518, "c": 9.378}, "sites": [["La", "1a", 0, 0, 0], ["Sc", "1d", 0.5, 0.5, 0.5], ["Co", "4i", 0, 0.5, 0.2799], ["B", "2g", 0, 0, 0.3916], ["B", "2h", 0.5, 0.5, 0.188]], "relaxed_in": "r²SCAN", "starting_structure": "a calculated one, made by putting other elements into a structure from the Materials Project or the Crystallography Open Database and relaxing it with the learned potential PET-OMat"}, "ground_state": {"method": "r²SCAN", "program": "dft", "energy_above_hull_meV_per_atom": 4, "magnetic_order": "none"}, "notes_on_the_results": {"notes": ["By Löwdin's projections, B1's p orbital along the axis of Vzz holds 0.89 electrons, and the two across it 0.94 each on average; B2's p orbital along the axis of Vzz holds 0.85 electrons, and the two across it 0.91 each on average. These counts move charge from anions to cations, so they compare only between sites with like neighbours, and to about 0.03 electron. In our tests an imbalance of under 0.2 electron followed the gradient poorly.", "At La, Sc and Co, a coarser mesh of k-points may change the gradient by up to a quarter, or by 0.04 × 10²¹ V/m² where it is small."]}, "run_times": {"this_property": ["r²SCAN single point with electric field gradients (10 atoms, 3,468 k-points): 17 s on 16 vCPUs (AMD EPYC).", "r²SCAN single point with electric field gradients (10 atoms, 1,620 k-points): 26 s on 4 vCPUs (AMD EPYC).", "r²SCAN single point (10 atoms, 768 k-points): 24 s on 4 vCPUs (AMD EPYC).", "Together these used 7.9 vCPU-minutes."]}}